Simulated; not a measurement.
{"formula": "Zn2MnTa2O8", "space_group": "C2/c", "property": "Raman spectrum", "method": {"name": "harmonic modes at Γ, from force constants by displacements in r²SCAN+U, and Raman tensors by perturbation theory in PBEsol, with Placzek's formula for a powder's areas at 532 nm and 300 K, off resonance", "program": "The DFT code, with our own scripts for the modes, their symmetries and their areas", "known_error": "In our tests on 11 magnets with a gap, ten of them with a U, half of 62 measured Raman lines were met within 1.2%, and nine in ten within 3.8%."}, "notes": ["Strongest means of largest area. Widths aren't calculated, and a narrow line may stand taller.", "At third order the DFT code takes a magnet only in a GGA without a U, whose gap is usually far too narrow, and the response may then be several times too large. So the lines' areas, the permittivity and any longitudinal frequency are unsettled, and nothing that rests on them counts as a value.", "Only a few kinds of bond are examined in naming a mode's motion, so it may also stretch others.", "Scattering by magnons is left out.", "The values leave out spin–orbit coupling.", "The remaining notes are on the crystal's structure and ground state.", "In our tests on oxides of divalent Mn or Ni, the gap in r²SCAN with a U was mostly too narrow, by up to 1.8 eV.", "r²SCAN+U can choose the wrong magnetic order, or give one to a crystal that really has none."], "caution": "Some of these results are doubtful; see the notes after them.", "structure": {"cell": {"a": 19.35, "b": 5.911, "c": 5.243, "beta": 90.22}, "sites": [["Zn", "8f", 0.22, 0.1522, 0.2341], ["Mn", "4e", 0, 0.156, 0.25], ["Ta", "8f", 0.1173, 0.3404, 0.7339], ["O", "8f", 0.0609, 0.1254, 0.5935], ["O", "8f", 0.0718, 0.3908, 0.0656], ["O", "8f", 0.1805, 0.396, 0.4354], ["O", "8f", 0.1941, 0.1466, 0.8649]], "relaxed_in": "r²SCAN+U (U = 1.7 eV on Mn)", "starting_structure": "a measured one from the Crystallography Open Database"}, "values": {"lines_allowed_by_symmetry": 39, "strongest_line_cm-1": null, "strongest_line_percent_of_area": null, "strongest_line_efficiency_1e-9_per_cm_per_sr": null, "total_efficiency_1e-9_per_cm_per_sr": null, "lines": [{"frequency_cm-1": 62, "symmetry": "Ag", "area_percent_of_strongest": null, "kinetic_energy_and_motion": "Ta 68%, O 16%, Zn 16%"}, {"frequency_cm-1": 64, "symmetry": "Bg", "area_percent_of_strongest": null, "kinetic_energy_and_motion": "Ta 56%, Zn 26%, O 17%"}, {"frequency_cm-1": 97, "symmetry": "Bg", "area_percent_of_strongest": null, "kinetic_energy_and_motion": "Ta 50%, Zn 41%"}, {"frequency_cm-1": 102, "symmetry": "Ag", "area_percent_of_strongest": null, "kinetic_energy_and_motion": "Zn 76%"}, {"frequency_cm-1": 121, "symmetry": "Bg", "area_percent_of_strongest": null, "kinetic_energy_and_motion": "Ta 50%, Zn 38%"}, {"frequency_cm-1": 122, "symmetry": "Ag", "area_percent_of_strongest": null, "kinetic_energy_and_motion": "Ta 49%, Zn 22%, Mn 19%"}, {"frequency_cm-1": 139, "symmetry": "Ag", "area_percent_of_strongest": null, "kinetic_energy_and_motion": "Ta 73%, O 21%"}, {"frequency_cm-1": 150, "symmetry": "Bg", "area_percent_of_strongest": null, "kinetic_energy_and_motion": "Mn 52%, Ta 21%, Zn 18%"}, {"frequency_cm-1": 155, "symmetry": "Bg", "area_percent_of_strongest": null, "kinetic_energy_and_motion": "O 49%, Mn 34%"}, {"frequency_cm-1": 161, "symmetry": "Ag", "area_percent_of_strongest": null, "kinetic_energy_and_motion": "Zn 75%"}, {"frequency_cm-1": 185, "symmetry": "Bg", "area_percent_of_strongest": null, "kinetic_energy_and_motion": "Ta 43%, O 27%, Mn 23%"}, {"frequency_cm-1": 188, "symmetry": "Ag", "area_percent_of_strongest": null, "kinetic_energy_and_motion": "Zn 55%, Mn 22%"}, {"frequency_cm-1": 211, "symmetry": "Ag", "area_percent_of_strongest": null, "kinetic_energy_and_motion": "Mn 41%, Ta 31%, Zn 19%"}, {"frequency_cm-1": 214, "symmetry": "Bg", "area_percent_of_strongest": null, "kinetic_energy_and_motion": "Mn 52%, Zn 29%"}, {"frequency_cm-1": 240, "symmetry": "Ag", "area_percent_of_strongest": null, "kinetic_energy_and_motion": "O 81%"}, {"frequency_cm-1": 262, "symmetry": "Bg", "area_percent_of_strongest": null, "kinetic_energy_and_motion": "Zn 73%"}, {"frequency_cm-1": 269, "symmetry": "Bg", "area_percent_of_strongest": null, "kinetic_energy_and_motion": "O 91%"}, {"frequency_cm-1": 272, "symmetry": "Ag", "area_percent_of_strongest": null, "kinetic_energy_and_motion": "O 85%"}, {"frequency_cm-1": 276, "symmetry": "Bg", "area_percent_of_strongest": null, "kinetic_energy_and_motion": "O 48%, Zn 20%, Mn 16%"}, {"frequency_cm-1": 292, "symmetry": "Bg", "area_percent_of_strongest": null, "kinetic_energy_and_motion": "O 69%"}, {"frequency_cm-1": 297, "symmetry": "Ag", "area_percent_of_strongest": null, "kinetic_energy_and_motion": "O 92%"}, {"frequency_cm-1": 327, "symmetry": "Ag", "area_percent_of_strongest": null, "kinetic_energy_and_motion": "O 94%"}, {"frequency_cm-1": 341, "symmetry": "Bg", "area_percent_of_strongest": null, "kinetic_energy_and_motion": "O 73%, Zn 17%"}, {"frequency_cm-1": 386, "symmetry": "Bg", "area_percent_of_strongest": null, "kinetic_energy_and_motion": "O 97%"}, {"frequency_cm-1": 387, "symmetry": "Ag", "area_percent_of_strongest": null, "kinetic_energy_and_motion": "O 94%; stretches Zn–O"}, {"frequency_cm-1": 410, "symmetry": "Ag", "area_percent_of_strongest": null, "kinetic_energy_and_motion": "O 96%"}, {"frequency_cm-1": 445, "symmetry": "Bg", "area_percent_of_strongest": null, "kinetic_energy_and_motion": "O 95%"}, {"frequency_cm-1": 501, "symmetry": "Bg", "area_percent_of_strongest": null, "kinetic_energy_and_motion": "O 97%; stretches Ta–O"}, {"frequency_cm-1": 504, "symmetry": "Ag", "area_percent_of_strongest": null, "kinetic_energy_and_motion": "O 93%; stretches Ta–O and Zn–O"}, {"frequency_cm-1": 520, "symmetry": "Ag", "area_percent_of_strongest": null, "kinetic_energy_and_motion": "O 95%; stretches Zn–O and Ta–O"}, {"frequency_cm-1": 535, "symmetry": "Ag", "area_percent_of_strongest": null, "kinetic_energy_and_motion": "O 98%; stretches Ta–O and Zn–O"}, {"frequency_cm-1": 536, "symmetry": "Bg", "area_percent_of_strongest": null, "kinetic_energy_and_motion": "O 97%; stretches Zn–O"}, {"frequency_cm-1": 552, "symmetry": "Bg", "area_percent_of_strongest": null, "kinetic_energy_and_motion": "O 98%; stretches Ta–O"}, {"frequency_cm-1": 606, "symmetry": "Ag", "area_percent_of_strongest": null, "kinetic_energy_and_motion": "O 95%; stretches Ta–O"}, {"frequency_cm-1": 630, "symmetry": "Bg", "area_percent_of_strongest": null, "kinetic_energy_and_motion": "O 98%; stretches Zn–O and Ta–O"}, {"frequency_cm-1": 671, "symmetry": "Bg", "area_percent_of_strongest": null, "kinetic_energy_and_motion": "O 95%; stretches Ta–O"}, {"frequency_cm-1": 720, "symmetry": "Ag", "area_percent_of_strongest": null, "kinetic_energy_and_motion": "O 95%; stretches Ta–O"}, {"frequency_cm-1": 806, "symmetry": "Bg", "area_percent_of_strongest": null, "kinetic_energy_and_motion": "O 98%; stretches Ta–O"}, {"frequency_cm-1": 849, "symmetry": "Ag", "area_percent_of_strongest": null, "kinetic_energy_and_motion": "O 94%; stretches Ta–O"}], "optical_modes_by_where_symmetry_allows_them": {"Raman": "19Ag + 20Bg", "infrared": "18Au + 18Bu"}, "mean_electronic_permittivity_in_PBEsol": null}, "ground_state": {"method": "r²SCAN+U", "program": "dft", "energy_above_hull_meV_per_atom": 8, "magnetic_order": "antiferromagnetic"}, "notes_on_the_results": {"notes": ["By the unsettled areas, the line of largest area, at 849 cm⁻¹ and of symmetry Ag, has an efficiency of 3152 × 10⁻⁹ per cm and steradian, and 50% of the area of all the lines. Together, they have 6265 × 10⁻⁹ per cm and steradian.", "In the vibration at 849 cm⁻¹, with the largest move of an atom taken as 0.1 Å, the first-order changes of length include 0.00 to +0.11 Å for Ta–O (1.83 to 2.02 Å long, and changing most at 1.83) and −0.07 to −0.02 Å for Mn–O (2.16 to 2.20 Å long, and changing most at 2.20).", "For the three strongest lines by the unsettled areas, the sites with at least 15% of the kinetic energy are: O1 (88%) in the Ag line at 849 cm⁻¹; Ta (73%) in the Ag line at 139 cm⁻¹; O1 (70%) in the Ag line at 297 cm⁻¹. An element's sites are numbered in the structure's order.", "With a least direct gap of only 2.03 eV in PBEsol, the Raman strengths are rough, and in our test a gap of 1.2 eV gave ZnO the wrong strongest line. They grow fast as a gap narrows, so any error in the gap shows in them, and a laser of 2.33 eV that is near the real gap, or above it, gives other strengths, by resonance.", "A separate calculation of its harmonic spectrum, by frozen waves, found no imaginary mode at its own wavevectors."]}, "run_times": {"this_property": ["r²SCAN+U finite-difference Γ-point phonons with their ground state (26 atoms, 36 k-points, spin-polarised): 19 min on 16 vCPUs (AMD EPYC).", "PBEsol single point, 2 runs (26 atoms, 36 k-points, spin-polarised): 21 to 27 s each on 4 vCPUs (AMD EPYC).", "PBEsol single point (26 atoms, 128 k-points, spin-polarised): 26 s on 16 vCPUs (AMD EPYC).", "PBEsol DFPT Raman tensors and χ⁽²⁾ with their ground state (26 atoms, 80 k-points, 6×6×6 k-mesh for the field's response in a reduced basis, spin-polarised): 66 min on 32 vCPUs (AMD EPYC).", "PBEsol single point with band energies, 3 runs (26 atoms, 128 k-points, spin-polarised): from 32 s (bands at 26 k-points) to 53 s (bands at 48 k-points) on 16 vCPUs (AMD EPYC), summing to 2.1 min.", "Together these used 41 vCPU-hours."]}}